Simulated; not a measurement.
{"formula": "FrGeH3", "space_group": "Pmn2_1", "property": "spin–orbit splittings at the band edges", "method": {"name": "r²SCAN with spin–orbit coupling", "program": "dft", "known_error": "In our tests on 11 semiconductors with no atom heavier than tellurium, r²SCAN's split-off energies were typically 5% under the measured ones (in Carrier and Wei, arXiv:cond-mat/0403409), while its gaps are usually too narrow, and its spin splittings have had only one test against measurement (Sakano et al., arXiv:1205.3005)."}, "notes": ["The bands, and so the gap, were made self-consistent with spin–orbit coupling, with no atom moved.", "Coordinates of k are in the reciprocal axes of the conventional cell.", "The remaining notes are on the crystal's structure and ground state.", "Nearly all the compounds of Fr from which the hull is built are copies of like elements' compounds, so a missing competing phase is likelier than usual.", "The gap in r²SCAN+rVV10 is typically 20 to 30% too narrow, by our tests."], "caution": "The crystal's structure or ground state is in some doubt; see the notes after the results.", "structure": {"cell": {"a": 6.584, "b": 4.661, "c": 6.496}, "sites": [["Fr", "2a", 0, 0.0014, 0], ["Ge", "2a", 0, 0.5252, 0.5062], ["H", "2a", 0, 0.1814, 0.5094], ["H", "4b", 0.1742, 0.5305, 0.3335]], "relaxed_in": "r²SCAN+rVV10", "starting_structure": "a guess, made by putting other elements into another crystal's structure, with its cell estimated from like compounds, by learned potentials and a fit to DFT's volumes"}, "values": {"r²SCAN_gap_without_the_coupling_eV": 2.22, "r²SCAN_gap_with_the_coupling_eV": 2.21, "valence_top_at": "near k = (0.03, 0, 0)", "conduction_bottom_at": "near k = (0, 0.01, 0.05)", "valence_spin_splitting_meV": 13, "valence_spin_splitting_coefficient_α_eV_Å": 0.29, "conduction_spin_splitting_meV": 2, "conduction_spin_splitting_coefficient_α_eV_Å": 0.18}, "ground_state": {"method": "r²SCAN+rVV10", "program": "dft", "energy_above_hull_meV_per_atom": 0, "magnetic_order": "none"}, "notes_on_the_results": {"notes": ["Without the coupling, neither edge is a threefold level that lies clear of the other bands, so no split-off energy is given.", "Spins at the valence edge: the band's two branches lie 13 meV apart. The edge lies 0.025 Å⁻¹ from Γ, where time reversal makes them meet, and 3.3 meV higher than the band there. Near Γ they part by 2αk, with a linear coefficient α of 0.29 eV Å across [0 0 1] and next to nothing along it. The spins circle round the point at right angles to k, in Rashba's pattern. Their component along any one axis makes up at most 56% of their squared length, with each direction of k weighted by its splitting squared. Rashba's pattern makes up 100% of the spins' squared length, with the same weights.", "Spins at the conduction edge: the band's two branches lie 2.4 meV apart. The edge lies 0.046 Å⁻¹ from Γ, where time reversal makes them meet, and under 1 meV lower than the band there. Near Γ they part by 2αk, with a linear coefficient α of 0.18 eV Å along [0 1 0] and next to nothing across it. The edge was found in a direction in which α is under 0.05 eV Å. The spins keep mostly to one axis, along [1 0 0]. Their component along it makes up 100% of their squared length, with each direction of k weighted by its splitting squared. Rashba's pattern makes up 44% of the spins' squared length, with the same weights.", "The remaining notes are on the crystal's structure and ground state.", "The crystal's relaxation moved far from the starting structure."]}, "run_times": {"this_property": ["r²SCAN single point, 2 runs (10 atoms): 7 s (48 k-points) and 12 s (200 k-points) on 4 vCPUs (Intel Xeon).", "r²SCAN single point with band energies, 3 runs (10 atoms, 48 k-points): from 7 s (bands at 7 k-points) to 22 s (bands at 87 k-points) on 4 vCPUs (Intel Xeon), summing to 44 s.", "r²SCAN+SOC single point with band energies (10 atoms, 48 k-points, with a search for the band edges over many further k-points): 2.6 min on 16 vCPUs (Intel Xeon).", "Together these used 46 vCPU-minutes."]}}